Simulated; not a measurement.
{"formula": "Zn4SeS3", "space_group": "P-43m", "property": "a dopant's or impurity's charge states, levels and formation energy", "of": {"defect": "Co on Zn's site"}, "series": ["Guests on Zn's site in Zn4SeS3 (P-43m)", "Co on Zn's site in different crystals"], "results": {"r²SCAN": {"method": {"name": "r²SCAN supercell at one k-point, searched from several starting structures in PBEsol, corrected for its size, and set against HSE06's band edges", "program": "VASP 6.6.1 for the supercells and the alignment of the band edges, and our DFT code for the host's permittivities, gap in HSE06 and competing phases, with our own scripts for the search, the relaxations and the size correction", "known_error": "As it's run here, against 45 measured levels of 3d metals on a site (19 in Si or Ge), this method was 0.21 eV off on average, or 17% of the gap (101% at worst), and mostly too high, where guessing mid-gap is 24% off. Any that it didn't find in the gap (8) count as at its edge. That missed our pass mark, since it often mistook the change from one guest to another. As it's run here, 30 levels of 3d metals were 0.19 eV from measured ones on average, or 22% of their mean depth, and mostly too high. Any that it didn't find in the gap (1) count as at its edge. The tests of the method as it's run here weren't blind: the calculation, and our rules for which values count, were refined after results on those cases had been seen, though nothing was fitted to them. With earlier builds and no larger supercell, a blind test passed our mark on 28 levels of Ti to Cu, nearly all in tetrahedral semiconductors, whose depths were 0.18 eV from measured ones on average (21% of the mean depth), though both in gaps of over 3.5 eV were 0.8 eV too high. Formation energies were checked only for 8 interstitial 3d metals in Si, and were 0.43 eV (16%) from measured ones on average, and mostly too low.", "formation_energies": "They are VASP's, all lowered by 0.02 eV, which is our DFT code's difference from it on single points at a charge of 0, each with its own elements. That is because VASP's PAW files here are lighter."}, "values": {"host_band_gap_in_HSE06_eV": 3.03, "stable_charges": [1, 0, -1], "transition_levels": [{"charges": "+1/0", "above_valence_band_eV": 0.03, "below_conduction_band_eV": 3.0}, {"charges": "0/-1", "above_valence_band_eV": 2.53, "below_conduction_band_eV": 0.5}], "formation_energy_with_fermi_level_at_valence_band_top_eV": {"+1": 0.1, "0": 0.13, "-1": 2.67, "-2": 6.67}, "formation_energy_with_fermi_level_in_mid_gap_eV": 0.13, "growth_for_these_energies": {"favours_the_defect": "most", "chemical_potentials_from_elements_at_0_K_eV": {"Co": 0.0, "Zn": -0.91}, "in_equilibrium_with": ["the phases into which the crystal would decompose, in its place", "solid CoS from our own calculations", "solid ZnS from the Materials Project"]}, "unpaired_electrons": {"+1": 4, "0": 3, "-1": 2}, "capture_of_a_carrier": {"charge_before": -1, "captures": "hole", "zero_phonon_line_eV": 2.53, "relaxation_energy_eV": 0.27, "mean_phonon_energy_meV": 26, "huang_rhys_factor": 10.3, "classical_barrier_to_nonradiative_capture_eV": 4.83, "emission_peak_if_radiative_eV": 2.27, "emission_width_at_300_K_eV": 0.29}, "further_charges_may_be_stable": true}, "bader_charges": {"method": "Bader's partition of r²SCAN's density in our DFT code, on VASP's structures and spins, in units of e. They are usually much smaller than formal charges.", "by_the_cell's_charge": {"+1": {"guest": 1.03, "atom_that_it_replaces": 0.93, "nearest_neighbours": [{"element": "Se", "count": 1, "mean_charge": -0.74, "in_the_perfect_crystal": -0.84}, {"element": "S", "count": 3, "mean_charge": -0.9, "in_the_perfect_crystal": -0.97}]}, "0": {"guest": 0.94, "atom_that_it_replaces": 0.93, "nearest_neighbours": [{"element": "Se", "count": 1, "mean_charge": -0.83, "in_the_perfect_crystal": -0.84}, {"element": "S", "count": 3, "mean_charge": -0.97, "in_the_perfect_crystal": -0.97}]}, "−1": {"guest": 0.62, "atom_that_it_replaces": 0.93, "nearest_neighbours": [{"element": "Se", "count": 1, "mean_charge": -0.84, "in_the_perfect_crystal": -0.84}, {"element": "S", "count": 3, "mean_charge": -0.99, "in_the_perfect_crystal": -0.97}]}}}, "second_code": {"method": "Our DFT code repeated the stable states in r²SCAN as single points on VASP's structures and spins, with its own PAW files and its own energies of the elements. It then searched each for a lower electronic state, with the spin free and the atoms held. The structures, the band edges, any change in a larger supercell and any hydrogen-like estimate are taken from the first calculation, so those aren't checked.", "levels_above_valence_band": {"(+1/0)": {"VASP_eV": 0.03, "dft_eV": 0.03, "difference_as_percent_of_the_gap": -0.2}, "(0/−1)": {"VASP_eV": 2.53, "dft_eV": 2.55, "difference_as_percent_of_the_gap": 0.5}}, "formation_energy_from_the_elements_in_mid_gap": {"VASP_eV": 1.06, "dft_eV": 1.04}, "search_by_charge": {"+1": "It found no state more than 0.05 eV lower.", "0": "It found no state more than 0.05 eV lower.", "−1": "It found no state more than 0.05 eV lower."}}}, "HSE06": {"method": {"name": "HSE06 supercell at one k-point, with the atoms relaxed from where r²SCAN left them after a search in PBEsol, and corrected for its size", "program": "Our DFT code, after the semilocal runs in VASP 6.6.1, with our own scripts for the search, the relaxations and the size correction", "known_error": "As it's run here, against 45 measured levels of 3d metals on a site (19 in Si or Ge), this method was 0.18 eV off on average, or 16% of the gap (101% at worst), where guessing mid-gap is 24% off. Any that it didn't find in the gap (7) count as at its edge. That missed our pass mark, since it often mistook the change from one guest to another. As it's run here, 30 levels of 3d metals were 0.18 eV from measured ones on average, or 21% of their mean depth. Any that it didn't find in the gap (5) count as at its edge. The tests of the method as it's run here weren't blind: the calculation, and our rules for which values count, were refined after results on those cases had been seen, though nothing was fitted to them."}, "values": {"host_band_gap_eV": 3.03, "stable_charges": [0, -1], "transition_levels": [{"charges": "0/-1", "above_valence_band_eV": 2.82, "below_conduction_band_eV": 0.22}], "capture_of_a_carrier": {"charge_before": -1, "captures": "hole", "zero_phonon_line_eV": 2.82, "relaxation_energy_eV": 0.29, "mean_phonon_energy_meV": 26, "huang_rhys_factor": 11.4, "classical_barrier_to_nonradiative_capture_eV": 5.45, "emission_peak_if_radiative_eV": 2.52, "emission_width_at_300_K_eV": 0.3}}}, "DD-RSH-CAM": {"method": {"name": "DD-RSH-CAM supercell at one k-point, with the atoms relaxed from where r²SCAN left them after a search in PBEsol, and corrected for its size", "program": "Our DFT code, after the semilocal runs in VASP 6.6.1, with our own scripts for the search, the relaxations and the size correction", "known_error": "As it's run here, against 42 measured levels of 3d metals on a site (19 in Si or Ge), this method was 0.23 eV off on average, or 19% of the gap (89% at worst), where guessing mid-gap is 24% off. Any that it didn't find in the gap (7) count as at its edge. That missed our pass mark, since it often mistook the change from one guest to another. It gave no value for 3 more. As it's run here, 27 levels of 3d metals were 0.44 eV from measured ones on average, or 51% of their mean depth. We count that as a miss. Any that it didn't find in the gap (7) count as at its edge. It gave no value for 3 more, which may be the harder ones. The tests of the method as it's run here weren't blind: the calculation, and our rules for which values count, were refined after results on those cases had been seen, though nothing was fitted to them."}, "values": {"host_band_gap_eV": 3.71, "stable_charges": [0], "transition_levels": []}}}, "formation_energy_from_the_elements_in_mid_gap": {"about": "The guest comes from its element at 0 K, and any atom that it replaces returns to its own, so no compound limits their chemical potentials. The Fermi level is in the middle of HSE06's gap, and each method has its own lowest charge there. The elements have r²SCAN's structures and magnetic orders in each method, but for weak moments and moves worth under 0.05 eV, and any change that r²SCAN found in a larger supercell is added in each. Unless it's noted otherwise, the r²SCAN and rev-vdW-DF2 values are VASP's, shifted by our DFT code's difference from it on single points in r²SCAN. The HSE06 value comes from the same code and supercells as its levels, with no dispersion forces. The rev-vdW-DF2 value comes from single points in VASP on r²SCAN's structures and spins, at each charge within 0.5 eV of the lowest in r²SCAN. HSE06's and rev-vdW-DF2's formation energies haven't been checked against measurements. HSE06's value rests on elemental Co, and a hybrid is poorly suited to a magnetic metal.", "r²SCAN": {"program": "VASP, shifted towards our DFT code", "charge": 0, "energy_eV": 1.04}, "HSE06": {"program": "our DFT code", "charge": 0, "energy_eV": 0.12, "by_charge_with_fermi_level_at_valence_band_top_eV": {"0": 0.12, "−1": 2.93}}, "rev-vdW-DF2": {"program": "VASP, shifted towards our DFT code", "charge": 0}}, "explaining_quantities": {"about": "These are for the first supercell, and the charges that came out stable, except those whose energy is only an estimate. Each functional relaxes from the last one's structure, and stops once it's predicted to gain under 8 meV more (16 in r²SCAN, after its first step), so distances may be a few hundredths of an Å off its own minimum, or still the last one's. One k-point can split bonds that should be equal, by as much as 6% for a soft centre in a narrow gap, and so a splitting of that size doesn't show a real distortion. A guest's move off its site may be false too. Orbitals are Kohn–Sham ones at the supercell's one k-point, which misses the band edges, and count from that functional's own valence-band top with no correction for the cell's charge, so they aren't transition levels. The nearest atoms needn't all be bonded.", "host_band_edges_on_r²SCAN's_structure_with_the_mean_potentials_aligned": {"r²SCAN": {"valence_band_top_eV": 0.0, "conduction_band_bottom_eV": 2.4}, "HSE06": {"valence_band_top_eV": -0.42, "conduction_band_bottom_eV": 2.62}}, "host_static_permittivity_in_r²SCAN_principal_values": [8.8, 8.8, 8.8], "r²SCAN": {"moments_and_shares": "within VASP's atomic spheres", "nearest_atoms_of_the_replaced_atom_Å": {"S": [2.34, 2.34, 2.34], "Se": [2.42]}, "by_charge": {"+1": {"nearest_atoms_Å": {"S": [2.27, 2.27, 2.28], "Se": [2.37]}, "guest_off_its_site_Å": 0.02, "largest_move_of_a_host_atom_Å": 0.08, "the_cell's_moment_μB": 4, "moment_on_the_guest_μB": 2.63, "highest_filled_orbital": {"eV": -0.52, "percent_on_the_guest": 6}, "lowest_empty_orbital": {"eV": -0.11, "percent_on_the_guest": 73}}, "0": {"nearest_atoms_Å": {"S": [2.31, 2.31, 2.31], "Se": [2.41]}, "guest_off_its_site_Å": 0.01, "largest_move_of_a_host_atom_Å": 0.03, "the_cell's_moment_μB": 3, "moment_on_the_guest_μB": 2.45, "highest_filled_orbital": {"eV": -0.17, "percent_on_the_guest": 71}, "lowest_empty_orbital": {"eV": 1.92, "percent_on_the_guest": 86}}, "-1": {"nearest_atoms_Å": {"S": [2.27, 2.28, 2.33], "Se": [2.45]}, "guest_off_its_site_Å": 0.17, "largest_move_of_a_host_atom_Å": 0.1, "the_cell's_moment_μB": 2, "moment_on_the_guest_μB": 1.83, "highest_filled_orbital": {"eV": 2.06, "percent_on_the_guest": 86}, "lowest_empty_orbital": {"eV": 3.66, "percent_on_the_guest": 60}}}}, "HSE06": {"moments_and_shares": "Hirshfeld's and Voronoi's, in our DFT code", "nearest_atoms_of_the_replaced_atom_Å": {"S": [2.34, 2.34, 2.34], "Se": [2.42]}, "by_charge": {"0": {"nearest_atoms_Å": {"S": [2.33, 2.33, 2.33], "Se": [2.41]}, "guest_off_its_site_Å": 0.01, "largest_move_of_a_host_atom_Å": 0.02, "the_cell's_moment_μB": 3, "moment_on_the_guest_μB": 2.62, "highest_filled_orbital": {"eV": -0.43, "percent_on_the_guest": 7}, "lowest_empty_orbital": {"eV": 3.33, "percent_on_the_guest": 70}}, "-1": {"nearest_atoms_Å": {"S": [2.29, 2.31, 2.35], "Se": [2.45]}, "guest_off_its_site_Å": 0.18, "largest_move_of_a_host_atom_Å": 0.11, "the_cell's_moment_μB": 2, "moment_on_the_guest_μB": 1.88, "highest_filled_orbital": {"eV": 1.83, "percent_on_the_guest": 74}, "lowest_empty_orbital": {"eV": 4.48, "percent_on_the_guest": 2}}}}, "DD-RSH-CAM": {"moments_and_shares": "Hirshfeld's and Voronoi's, in our DFT code", "nearest_atoms_of_the_replaced_atom_Å": {"S": [2.34, 2.34, 2.34], "Se": [2.42]}, "by_charge": {"0": {"nearest_atoms_Å": {"S": [2.37, 2.37, 2.37], "Se": [2.46]}, "guest_off_its_site_Å": 0.01, "largest_move_of_a_host_atom_Å": 0.03, "the_cell's_moment_μB": 3, "moment_on_the_guest_μB": 2.81, "highest_filled_orbital": {"eV": -0.45, "percent_on_the_guest": 3}, "lowest_empty_orbital": {"eV": 4.94, "percent_on_the_guest": 19}}}}}, "structure": {"host": {"relaxed_in": "r²SCAN", "relaxed_by": "our DFT code", "cell": {"a": 5.459}, "sites": [["Zn", "4e", 0.2564, 0.2564, 0.2564], ["Se", "1a", 0, 0, 0], ["S", "3c", 0, 0.5, 0.5]], "starting_structure": "an ordered model of a disordered alloy, made by putting other elements into a structure from the Materials Project or the Crystallography Open Database and relaxing it with the learned potential PET-OMat"}, "defect_in_r²SCAN": {"supercell_vectors_Å": [[-5.459, -5.459, 5.459], [-5.459, 5.459, 5.459], [-5.459, 0.0, -10.918]], "the_16_nearest_atoms_from_the_guest_by_charge_Å": {"+1": [["S", -1.36, 1.3, 1.27], ["S", 1.27, 1.31, -1.36], ["S", 1.27, -1.4, 1.27], ["Se", -1.37, -1.39, -1.36], ["Zn", 2.64, 0.02, 2.64], ["Zn", 0.01, 2.66, 2.66], ["Zn", 2.65, 2.67, 0.02], ["Zn", 2.64, -0.02, -2.82], ["Zn", -0.05, 2.66, -2.81], ["Zn", -2.82, 2.66, -0.04], ["Zn", -2.83, -0.01, 2.66], ["Zn", -0.04, -2.82, 2.67], ["Zn", 2.68, -2.81, -0.03], ["Zn", 0.0, -2.81, -2.83], ["Zn", -2.83, 0.02, -2.82], ["Zn", -2.85, -2.81, 0.02]], "0": [["S", 1.31, -1.38, 1.31], ["S", -1.39, 1.31, 1.31], ["S", 1.31, 1.31, -1.39], ["Se", -1.4, -1.39, -1.39], ["Zn", 2.65, 2.64, 0.0], ["Zn", -0.01, 2.64, 2.65], ["Zn", 2.65, -0.01, 2.66], ["Zn", 0.0, -2.8, 2.65], ["Zn", -0.02, 2.64, -2.8], ["Zn", -2.8, 2.64, -0.01], ["Zn", 2.65, -2.8, -0.01], ["Zn", 2.65, -0.01, -2.81], ["Zn", -2.81, -0.01, 2.66], ["Zn", -0.02, -2.8, -2.8], ["Zn", -2.8, -2.8, -0.01], ["Zn", -2.81, 0.0, -2.81]], "-1": [["S", -1.45, 1.16, 1.31], ["S", 1.34, 1.13, -1.46], ["S", 1.28, -1.51, 1.22], ["Se", -1.35, -1.5, -1.39], ["Zn", -0.04, 2.48, 2.6], ["Zn", 2.64, 2.47, -0.08], ["Zn", 2.62, -0.2, 2.57], ["Zn", -2.81, 2.48, -0.02], ["Zn", 0.02, 2.47, -2.83], ["Zn", -2.82, -0.16, 2.62], ["Zn", 0.02, -2.91, 2.56], ["Zn", 2.66, -0.14, -2.86], ["Zn", 2.62, -2.92, -0.03], ["Zn", -2.78, -0.21, -2.82], ["Zn", -2.76, -2.92, -0.08], ["Zn", -0.04, -2.92, -2.81]]}}}, "notes": {"on all the methods": ["Charges from +3 to −3 were calculated, in a supercell of 48 atoms whose images lie 9.5 Å apart. There, at one mean-value k-point, away from Γ, VASP relaxed 58 defect structures with PBEsol, and then, with r²SCAN, the best at each charge that the defect held. A relaxation stops, often at its first step in the second functional, once it is predicted to gain under 4 meV more in the first or 8 meV in the second (16 after its first step), and that gain is counted. One that runs out of steps may have up to 50 meV left. The size correction (after Kumagai and Oba) uses a static permittivity of 8.8. Of the structures in PBEsol, 12 began from random distortions, at charges of +1, 0 and −1. Where PBEsol left other forms near the best there, the lowest few were relaxed in r²SCAN too. Last, six in PBEsol began from the best structure of a nearby charge. That stage found no clearly lower state that is counted.", "With r²SCAN, VASP also ran the states that are stable or nearly so in a larger supercell, of 96 atoms whose images lie 13.4 Å apart, but at a charge of +1, a carrier that was held in the first cell didn't stay localised there by our test, which can be too strict. So they all keep the first cell's energies, of which that state's is less sure than usual.", "Only the nearest neighbours are listed, so longer bonds may be left out.", "Every value leaves out spin–orbit coupling, which in r²SCAN narrows the host's gap by 0.05 eV (2%).", "The host was relaxed with its symmetry kept. On a coarser k-mesh that both codes took, VASP's gap with the supercell's PAW files differs from our DFT code's in HSE06 by −0.020 eV (−0.7%), and in DD-RSH-CAM by −0.018 eV (−0.5%).", "DD-RSH-CAM's share of exact exchange comes from the electronic permittivity in r²SCAN, and wasn't made self-consistent. Fitted to the screening in the random-phase approximation on r²SCAN's bands, its inverse range is 1.28 Å⁻¹.", "The search can still miss a lower structure. In 91 settled defects of a random sample, twelve further random starting structures at each charge that they held lowered the least energy at some Fermi level by over 0.1 eV in 11, in r²SCAN's first supercell. The median of those falls was 0.4 eV (17% of the gap), and the largest 1.9 eV. Counting unstable charges too, 27 of 424 states fell by over 0.1 eV. This record's values include no such further random structures.", "To scale any error here, 0.1 eV is 3.3% of this crystal's gap in HSE06. The tests and other runs of ours that the methods' notes cite mostly used earlier builds of the programs."], "on r²SCAN": ["At a charge of −3, HSE06's search found another spin lower, by up to 1.11 eV. That may not have been run or counted in r²SCAN, so its energy there may be too high, and a level wrong or missing.", "Aligned by the mean electrostatic potential, HSE06's valence-band top lies 0.42 eV below r²SCAN's, and its conduction-band bottom 0.22 eV above r²SCAN's, whose gap is 2.40 eV with the supercell's settings. Unless it is said below, a deep level stays put while those edges move, so its depth changes by that edge's shift.", "At a charge of +1, with four unpaired electrons and 75% of the atoms' spin on one Co, it has 3 S at 2.27 Å and 1 Se at 2.37 Å, where Zn had 3 S at 2.34 Å and 1 Se at 2.42 Å. At a charge of 0, with three unpaired electrons and 89% of the atoms' spin on one Co, it has 3 S at 2.31 Å and 1 Se at 2.41 Å, where Zn had 3 S at 2.34 Å and 1 Se at 2.42 Å. At a charge of −1, with two unpaired electrons and 96% of the atoms' spin on one Co, it has 3 S at 2.27 to 2.33 Å and 1 Se at 2.45 Å, where Zn had 3 S at 2.34 Å and 1 Se at 2.42 Å.", "These energies put the crystal 8 meV per atom above its competing phases of other formulas, which is within the functional's error, so it is taken as level with them, which narrows the chemical potentials' range or fixes them.", "At a charge of −1 the defect can capture a hole from the valence-band top, which frees 2.53 eV. The atoms then move, by 2.1 amu^½ Å in mass-weighted distance, and give 0.27 eV to phonons, so the emission peaks at 2.27 eV. Of that relaxation, 0.12 eV is the correction for the cell's size, mostly for the ions' polarisation beyond it. The motion and its forces are only those within the cell. By the forces that set off that motion, the phonons' mean energy is 26 meV, and so the Huang–Rhys factor is 10. That makes the band 0.20 eV wide at half its height in the cold, and 0.29 eV at 300 K. The two states' parabolas cross 4.8 eV up, which is the classical barrier to capture without light. Any error in HSE06's gap passes into these energies. Stiff modes rule the phonons' mean energy, so the Huang–Rhys factor is a lower bound. This isn't the light of a transition within Co's own d or f shells, which wasn't calculated. In our tests of an earlier version of this method in GaN, emission peaks were 0.15 to 0.9 eV too low, or 4 to 26% of its gap.", "Where Co has a partly filled d or f shell, its levels are less sure, since r²SCAN misplaces such a shell.", "These numbers aren't settled, and are only for information. With the Fermi level at the valence-band top, the formation energy came out at 1.01 eV at a charge of +2.", "With the Fermi level at the valence-band top, the formation energy is 1.60 eV at a charge of +3 and 11.28 eV at −3. By these runs those charges are never stable, and in a larger cell the defect may not keep them.", "With the Fermi level less than 0.37 eV below the conduction-band bottom its energy is below zero, so it would form until it had pushed the Fermi level back.", "The level (+1/0) lies inside r²SCAN's own valence band, and would leave the gap if it moved with that edge to HSE06's. The level (+1/0) lies so near the valence-band top that the charge +1 may not be stable. HSE06 often makes so wide a gap too narrow, by a few tenths of an eV or, in the widest, by over 2 eV, so levels may lie further from one edge or both than is given, and one just inside the true gap may be missed. The edges' error also passes into the formation energies of charged states, and of those with a shallow or localised carrier.", "The chemical potentials rest on energies at 0 K in r²SCAN, by our DFT code, of the elements, the host and any competing phases, each relaxed within its symmetry and searched for lower magnetic states in small cells. Those phases were picked from lists of known and predicted crystals by earlier calculations and learned potentials' estimates, so one may have been missed. Unmeasured cells that seem to be only the host with a little of the guest weren't counted.", "The formation energy depends only on the difference between the two chemical potentials, and other pairs may give the same."], "on HSE06": ["Our DFT code then relaxed the perfect cell and eight of the defect's structures in HSE06, on the same lattice. The perfect cell's atoms hardly moved. The valence-band top and the gap of 3.03 eV are HSE06's by our DFT code for the crystal's own cell, whose atoms were relaxed likewise, but on a k-mesh and with its symmetry kept. That hardly changed the gap.", "At each structure's end our DFT code searched for a lower electronic state, with the net spin free. The atoms were held in that search, so it can miss a state that is lower only once they have moved. At a charge of +3 it found a state 0.20 eV lower, with a net moment of 0.0 μB, which isn't counted, since a carrier is in a band or a wide orbital there, which gains too much by exchange with itself in so small a cell. At a charge of −3 the state that counts is that search's, with two unpaired electrons, and lies 1.11 eV below the state with no net spin from which the search began, which is part of its gain on relaxing.", "As the Fermi level rises through the gap, the defect's charge goes from 0 to −1. (0/−1) lies 2.82 eV above the valence-band top and 0.22 eV below the conduction-band bottom. No positive state was found to be stable in the gap (though the crossing (+1/0) lies only 0.48 eV inside the valence band).", "Counting from the valence-band top, the study from r²SCAN's energies, in the same gap, has (+1/0) at 0.03 eV; (0/−1) at 2.53 eV.", "At a charge of 0, with three unpaired electrons and 87% of the atoms' spin on one Co, it has 3 S at 2.33 Å and 1 Se at 2.41 Å, where Zn had 3 S at 2.34 Å and 1 Se at 2.42 Å. At a charge of −1, with two unpaired electrons and 93% of the atoms' spin on one Co, it has 3 S at 2.29 to 2.35 Å and 1 Se at 2.45 Å, where Zn had 3 S at 2.34 Å and 1 Se at 2.42 Å.", "The defect's own relaxation in HSE06 gained 0.06 eV at +3, 0.06 eV at +2, 0.01 eV at +1, 0.01 eV at 0, 0.01 eV at −1, 0.05 eV at −2 and 1.25 eV at −3.", "At a charge of −1 the defect can capture a hole from the valence-band top, which frees 2.82 eV. The atoms then move, by 2.2 amu^½ Å in mass-weighted distance, and give 0.29 eV to phonons, so the emission peaks at 2.52 eV. Of that relaxation, 0.13 eV is the correction for the cell's size, mostly for the ions' polarisation beyond it. The motion and its forces are only those within the cell. By the forces that set off that motion, the phonons' mean energy is 26 meV, and so the Huang–Rhys factor is 11. That makes the band 0.20 eV wide at half its height in the cold, and 0.30 eV at 300 K. The two states' parabolas cross 5.5 eV up, which is the classical barrier to capture without light. Any error in HSE06's gap passes into these energies. Stiff modes rule the phonons' mean energy, so the Huang–Rhys factor is a lower bound. This isn't the light of a transition within Co's own d or f shells, which wasn't calculated. This hybrid's light, as it's calculated here, wasn't checked against measurement.", "Where Co has a partly filled d or f shell, its levels are less sure, since its starting structures and spins come from semilocal functionals, and a hybrid too can misplace such a shell.", "HSE06 often makes so wide a gap too narrow, by a few tenths of an eV or, in the widest, by over 2 eV, so levels may lie further from one edge or both than is given, and one just inside the true gap may be missed."], "on DD-RSH-CAM": ["Our DFT code then relaxed the perfect cell and eight of the defect's structures in DD-RSH-CAM, on the same lattice. The perfect cell's atoms hardly moved. The valence-band top and the gap of 3.71 eV are DD-RSH-CAM's by our DFT code for the crystal's own cell, whose atoms were relaxed likewise, but on a k-mesh and with its symmetry kept. That widened the gap by 0.01 eV. DD-RSH-CAM's share of exact exchange falls from 100% at short range to 18% at long range, which is the inverse of the crystal's electronic permittivity, and is half way between at 0.4 Å.", "At each structure's end our DFT code searched for a lower electronic state, with the net spin free. The atoms were held in that search, so it can miss a state that is lower only once they have moved. At a charge of −2 the state that counts is that search's, with three unpaired electrons, and lies 0.56 eV below the state with one unpaired electron from which the search began, which is part of its gain on relaxing. At a charge of −3 the state that counts is that search's, with two unpaired electrons, and lies 1.92 eV below the state with no net spin from which the search began, which is part of its gain on relaxing.", "The defect is neutral at every Fermi level, with no level found in the gap. No positive state was found to be stable in the gap (though the crossing (+1/0) lies only 0.48 eV inside the valence band). No negative state was found to be stable in the gap.", "Counting from the valence-band top, the study from r²SCAN's energies, in HSE06's gap of 3.0 eV, has (+1/0) at 0.03 eV; (0/−1) at 2.53 eV. That puts (+1/0) 3.00 eV and (0/−1) 0.50 eV below HSE06's conduction-band bottom.", "At a charge of 0, with three unpaired electrons and 94% of the atoms' spin on one Co, it has 3 S at 2.37 Å and 1 Se at 2.46 Å, where Zn had 3 S at 2.34 Å and 1 Se at 2.42 Å.", "In DD-RSH-CAM some of the charge is in a band at a charge of +3 and +2, so those are left out.", "The defect's own relaxation in DD-RSH-CAM gained 0.05 eV at +1, 0.03 eV at 0, 0.03 eV at −1, 0.75 eV at −2 and 2.42 eV at −3.", "Where Co has a partly filled d or f shell, its levels are less sure, since its starting structures and spins come from semilocal functionals, and a hybrid too can misplace such a shell."]}, "run_times": ["HSE06 single point, with a search for lower states, in our DFT code, 2 runs (48 atoms): 348 to 631 s each on 8 vCPUs (Intel Xeon).", "HSE06 relaxation, with a search for lower states, in our DFT code, 9 runs (48 atoms): 95 to 1,437 s each on 8 vCPUs (AMD EPYC, Intel Xeon).", "HSE06 band edges of the host in our DFT code, 2 runs (8 atoms): 11 s each on 16 vCPUs (AMD EPYC).", "HSE06 relaxation of the host's own cell in our DFT code (8 atoms): 12 s on 8 vCPUs (AMD EPYC).", "DD-RSH-CAM single point, with a search for lower states, in our DFT code (48 atoms): 465 s on 8 vCPUs (Intel Xeon).", "DD-RSH-CAM relaxation, with a search for lower states, in our DFT code, 10 runs (48 atoms): 240 to 7,638 s each on 8 vCPUs (AMD EPYC, Intel Xeon).", "DD-RSH-CAM band edges of the host in our DFT code, 2 runs (8 atoms): 13 to 14 s each on 16 vCPUs (AMD EPYC).", "DD-RSH-CAM relaxation of the host's own cell in our DFT code (8 atoms): 11 s on 8 vCPUs (AMD EPYC).", "HSE06 single point of a reference in our DFT code, 2 runs (2 atoms): 23 to 239 s each on 8 vCPUs (AMD EPYC).", "r²SCAN single point, with a search for lower states, in our DFT code, 4 runs (48 atoms): 51 to 163 s each on 8 vCPUs (AMD EPYC, Intel Xeon).", "r²SCAN single point of a reference in our DFT code, 2 runs (2 atoms): 8 to 28 s each on 8 vCPUs (AMD EPYC)."]}